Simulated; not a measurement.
{"formula": "Ba3Zn2Al4", "space_group": "P-6m2", "property": "electric field gradients and quadrupole couplings", "method": {"name": "r²SCAN", "program": "dft", "known_error": "In our tests on 74 crystals, none a known magnet or with a U, 83 quadrupole couplings lay typically 10% from the measured ones, but small ones can be far off, and in four salts with nearly degenerate d orbitals Fe's Mössbauer splittings were mostly 1.6 to 3 times too large."}, "notes": ["The gradients are for atoms at rest. Vzz is the tensor's principal value of largest size. A coupling is the size of eQVzz/h, for the isotope's tabulated quadrupole moment Q (Stone, IAEA, INDC(NDS)-0833, 2021). A site's number counts its element's sites in the structure's order.", "The gradients are those of the magnetic state, whose order, uneven filling of the orbitals or slight distortion can give a site a gradient or an asymmetry that the structure's symmetry forbids. Where it makes a site's atoms differ, the largest is given. An NQR line leaves out the hyperfine field of that order, which would split it."], "caution": "Some of these results are doubtful; see the notes after them.", "structure": {"cell": {"a": 4.527, "c": 31.068}, "sites": [["Ba", "2g", 0, 0, 0.0813], ["Ba", "2g", 0, 0, 0.2506], ["Ba", "2g", 0, 0, 0.4148], ["Zn", "1c", "1/3", "2/3", 0], ["Zn", "1e", "2/3", "1/3", 0], ["Zn", "2h", "1/3", "2/3", 0.3326], ["Al", "1d", "1/3", "2/3", 0.5], ["Al", "1f", "2/3", "1/3", 0.5], ["Al", "2h", "1/3", "2/3", 0.1652], ["Al", "2i", "2/3", "1/3", 0.1655], ["Al", "2i", "2/3", "1/3", 0.3327]], "relaxed_in": "r²SCAN", "starting_structure": "a calculated one from the Alexandria database"}, "values": {"sites": {"Ba1": {"Vzz_1e21_V_per_m2": -9.01, "asymmetry": 0.0, "isotope": "137Ba", "quadrupole_coupling_size_MHz": 51.4, "highest_NQR_line_MHz": 25.7}, "Ba2": {"Vzz_1e21_V_per_m2": -7.28, "asymmetry": 0.0, "isotope": "137Ba", "quadrupole_coupling_size_MHz": 41.6, "highest_NQR_line_MHz": 20.8}, "Ba3": {"Vzz_1e21_V_per_m2": -8.24, "asymmetry": 0.0, "isotope": "137Ba", "quadrupole_coupling_size_MHz": 47.0, "highest_NQR_line_MHz": 23.5}, "Zn1": {"Vzz_1e21_V_per_m2": 2.59, "asymmetry": 0.0, "isotope": "67Zn", "quadrupole_coupling_size_MHz": 7.65, "highest_NQR_line_MHz": 2.3}, "Zn2": {"Vzz_1e21_V_per_m2": 2.63, "asymmetry": 0.0, "isotope": "67Zn", "quadrupole_coupling_size_MHz": 7.76, "highest_NQR_line_MHz": 2.33}, "Zn3": {"Vzz_1e21_V_per_m2": 5.99, "asymmetry": 0.0, "isotope": "67Zn", "quadrupole_coupling_size_MHz": 17.7, "highest_NQR_line_MHz": 5.3}, "Al1": {"Vzz_1e21_V_per_m2": 2.32, "asymmetry": 0.0, "Vzz_axis": "along c", "isotope": "27Al", "quadrupole_coupling_size_MHz": 8.22, "highest_NQR_line_MHz": 2.46}, "Al2": {"Vzz_1e21_V_per_m2": 2.31, "asymmetry": 0.0, "Vzz_axis": "along c", "isotope": "27Al", "quadrupole_coupling_size_MHz": 8.18, "highest_NQR_line_MHz": 2.45}, "Al3": {"Vzz_1e21_V_per_m2": 2.15, "asymmetry": 0.0, "Vzz_axis": "along c", "isotope": "27Al", "quadrupole_coupling_size_MHz": 7.62, "highest_NQR_line_MHz": 2.28}, "Al4": {"Vzz_1e21_V_per_m2": 2.23, "asymmetry": 0.0, "Vzz_axis": "along c", "isotope": "27Al", "quadrupole_coupling_size_MHz": 7.91, "highest_NQR_line_MHz": 2.37}, "Al5": {"Vzz_1e21_V_per_m2": 0.51, "asymmetry": 0.0, "Vzz_axis": "along c", "isotope": "27Al", "quadrupole_coupling_size_MHz": 1.81, "highest_NQR_line_MHz": 0.542}}}, "ground_state": {"method": "r²SCAN", "program": "dft", "energy_above_hull_meV_per_atom": 60, "magnetic_order": "ferrimagnetic", "kind_of_order_is_decided_in_this_method": false}, "notes_on_the_results": {"notes": ["At Al5, a coarser mesh of k-points changes the gradient by 20%.", "By Löwdin's projections, Al1's p orbital along the axis of Vzz holds 0.74 electrons, and the two across it 0.78 each on average; Al2's p orbital along the axis of Vzz holds 0.73 electrons, and the two across it 0.78 each on average; Al4's p orbital along the axis of Vzz holds 0.74 electrons, and the two across it 0.78 each on average. These counts move charge from anions to cations, so they compare only between sites with like neighbours, and to about 0.03 electron. In our tests an imbalance of under 0.2 electron followed the gradient poorly.", "At Ba1, Ba2, Ba3, Zn1, Zn2 and Zn3, a coarser mesh of k-points may change the gradient by up to a quarter, or by 0.04 × 10²¹ V/m² where it is small.", "The remaining notes are on the crystal's structure and ground state.", "DFT often gives a metal weak moments that the real one lacks, so this one's may not be real."]}, "run_times": {"this_property": ["r²SCAN single point with electric field gradients, 2 runs (18 atoms, spin-polarised): 2.2 min (242 k-points) and 2.4 min (392 k-points) on 16 vCPUs (Intel Xeon).", "r²SCAN single point (18 atoms, 242 k-points, spin-polarised): 2.1 min on 16 vCPUs (Intel Xeon).", "Together these used 1.8 vCPU-hours."]}}